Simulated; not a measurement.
{"series": "The Mo vacancy on Mo (bcc)", "what_changes": "the face", "about": "These values are gathered from the members' own records, and the series may have further members that aren't given here. A pair of members is compared in the methods that have both. The methods disagree on it if two put it in opposite orders, each by more than any stated margin, and it's otherwise too close to tell if one is within that margin. Signs are counted likewise. A percentage is null where the mean size is within the margin. Agreement between methods doesn't show that they're right.", "quantities": [{"quantity": "its migration barrier in the easiest direction, in eV", "methods_and_checks": ["Plane-wave DFT, on the structures of each member's meta-GGA, which began from a learned potential's search. PBEsol and RPBE are single points. A migration barrier is the highest saddle of the lowest route found on which the defect advances without end, over the lowest form that has the same atoms, which needn't lie on that route. The faces are bare and relaxed, and are ideal cuts unless a note says otherwise. A plane's energy here is the mean of an ideal cut's two sides, so a single face of another plane can be lower. This method missed its lab check. The main method differed from 11 measured barriers of a metal's own adatom, on faces of Al, Cu, Ir, Rh and W, by 22% on average (9 too high), and gave no value for 1 more. Our limit for passing is 20%. Vacancies, formation energies and compounds' faces are unchecked."], "members": [{"member": "(110)", "note": "Its cell has 126 sites.", "r²SCAN": 1.31, "PBEsol": 1.21, "RPBE": 1.16}, {"member": "(111)", "note": "Its cell has 135 sites.", "r²SCAN": 1.63, "PBEsol": 1.63, "RPBE": 1.5}, {"member": "(211)"}, {"member": "(310)"}, {"member": "(321)"}]}, {"quantity": "its activation energy in the easiest direction, with its effective formation from the bulk at the exact composition, in eV", "methods_and_checks": ["Plane-wave DFT, on the structures of each member's meta-GGA, which began from a learned potential's search. PBEsol and RPBE are single points. A migration barrier is the highest saddle of the lowest route found on which the defect advances without end, over the lowest form that has the same atoms, which needn't lie on that route. The faces are bare and relaxed, and are ideal cuts unless a note says otherwise. A plane's energy here is the mean of an ideal cut's two sides, so a single face of another plane can be lower. This method missed its lab check. The main method differed from 11 measured barriers of a metal's own adatom, on faces of Al, Cu, Ir, Rh and W, by 22% on average (9 too high), and gave no value for 1 more. Our limit for passing is 20%. Vacancies, formation energies and compounds' faces are unchecked."], "members": [{"member": "(110)", "note": "Its cell has 126 sites.", "r²SCAN": 2.86, "PBEsol": 2.76, "RPBE": 2.54}, {"member": "(111)", "note": "Its cell has 135 sites.", "r²SCAN": 2.1, "PBEsol": 2.09, "RPBE": 1.9}, {"member": "(211)"}, {"member": "(310)"}, {"member": "(321)"}]}]}